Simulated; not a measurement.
{"material": "amorphous SiO₂/largely crystalline HfO₂ with an oxide layer of 75% Pa and 25% B", "family": "dipole layers between amorphous silica and largely crystalline hafnia", "design": {"dopant": "B", "codopant": "Pa", "share": 75}, "added_cations_1e14_per_cm2": {"B": 1.81, "Pa": 5.44}, "method": "Learned potentials made this structure. NEP89 quenched the two films, and PET-MAD relaxed them, and then, with every mass set to 25 u, melted the middle of the stack at 5000 K, held it at 3200 K for 4.5 ps, cooled it to 1400 K in 9 ps and then to 100 K, and relaxed it. r²SCAN at 500 eV (PAW, Γ point, dipole correction) then relaxed it for up to 12 steps, towards 0.12 eV/Å. Atoms tagged 0 stayed where the potentials put them, and those tagged 2 moved as one body. The undoped stacks' and crystalline oxides' values were calculated beforehand in the DFT code, with the same PAW files. A threshold shift is the vacuum step of a blank, which is the same stack with a layer of HfO₂, less this stack's.", "check_against_measurements": "This method missed its check: for six elements, differences between mean shifts were 0.32 V off, where 0.25 was allowed and predicting no change gives 0.44. That supports a large change's direction, and not its size. The other quantities are unchecked. No measured shift was compared for B. No measured shift was compared for Pa.", "limits": "There is no silicon channel, gate metal or fixed charge, and the layer was put at the interface by hand. The potentials have no explicit long-range electrostatics. PET-MAD's energies favour large dipoles more than r²SCAN's do, so it probably exaggerates differences between layers. The slab's free faces can set its gap. The melt's height is fixed by an assumed volume for each oxide, which the added thickness mostly repeats.", "note": "This is one small glass. Its step scatters from glass to glass by 0.6 to 1.2 V, depending on the layer, so only the mean of many is a prediction. A state's shares are as the DFT code divides it among the atoms, and another division would give other shares.", "zero_of_the_shifts": "The blank only adds HfO₂ to HfO₂, which should shift nothing, yet its vacuum step lies 0.26 ± 0.05 V from that of the stack with no layer, for an unknown cause. So the zero of these shifts is unsure by about that much, and those from the blank were mostly more negative than the measured ones. This layer's mean shift is negative from the blank and positive from the stack with no layer, so the calculation doesn't show which way it moves a threshold.", "threshold_shift_of_all_cells_V": {"mean": -0.244, "standard_error": 0.064, "cells": 126, "mean_from_the_stack_with_no_layer": 0.022}, "r2SCAN": {"vacuum_step_hafnia_less_silica_eV": -1.112, "slab_gap_eV": 2.598, "highest_filled_state_shares": {"O": 0.93, "Si": 0.0, "Hf": 0.03, "Pa": 0.04, "B": 0.0}, "lowest_empty_state_shares": {"O": 0.11, "Si": 0.0, "Hf": 0.01, "Pa": 0.88, "B": 0.0}, "threshold_shift_V": 0.228, "largest_force_left_eV_per_angstrom": 2.324, "dopants": {"B": {"effective_coordination_number": 2.96, "oxygen_bond_angstrom": 1.37, "share_of_its_oxygens_on_Si": 0.5, "share_of_its_oxygens_on_Hf": 0.33}, "Pa": {"effective_coordination_number": 4.8, "oxygen_bond_angstrom": 2.141, "share_of_its_oxygens_on_Si": 0.16, "share_of_its_oxygens_on_Hf": 0.87}}, "Si_O_Si_bridges": 42, "oxygens_on_one_Si": 12, "O_O_bonds": 0}, "structure_from_the_learned_potentials": {"cell_angstrom": [10.5, 10.5, 29.0], "elements": "O Si O O O O Si O O O Si O O Si O O Si Si Si O O Si O O O Si Si O Si O O O Si O O Si Si O O Si O Si O Si O O O O Si Si O O Si O O Si O O Si O O O O O O O Si O O O Si O O O Hf O O O O O Hf O O Hf O O Hf O O O Hf O O O Hf O O O Hf O Hf O O O O O O O O O O O Hf O O Hf Hf Hf O O Hf O O Hf Hf Hf Hf Hf Hf Hf O O O Hf Hf Hf O O O O O O Hf O Pa O O B O O O O Pa B Pa O O Pa O O O O Pa Pa O O O O O O", "tags": "01001000101100110111010010110011010010011000100000010010000101110110111111221222111211221221211221211122211212222211212222212122211111112111121211111111111111111111111111", "positions_angstrom": [[7.891, 5.193, 6.148], [9.268, 2.017, 10.355], [6.822, 0.282, 7.878], [1.609, 0.13, 7.829], [1.797, 2.199, 9.997], [0.536, 1.276, 5.707], [8.693, 3.921, 6.813], [8.406, 7.182, 7.85], [6.952, 5.73, 20.249], [0.491, 7.145, 7.742], [8.804, 4.929, 9.834], [7.827, 1.768, 9.676], [2.058, 3.404, 5.199], [9.74, 7.282, 8.788], [10.005, 6.001, 9.768], [6.6, 8.409, 9.772], [4.563, 2.6, 8.087], [2.928, 8.441, 11.195], [2.455, 3.567, 13.225], [7.432, 5.727, 10.074], [5.439, 8.671, 7.582], [0.844, 8.294, 13.279], [3.94, 5.146, 5.06], [1.858, 6.798, 5.469], [2.868, 5.015, 13.924], [4.308, 0.776, 5.758], [6.264, 6.862, 10.351], [0.314, 6.774, 13.604], [6.03, 9.64, 8.732], [7.02, 7.79, 5.676], [4.53, 4.725, 15.868], [4.041, 8.237, 19.184], [7.302, 1.797, 8.144], [9.554, 8.431, 9.928], [4.41, 7.724, 5.314], [0.564, 7.515, 6.146], [9.228, 6.432, 13.389], [9.622, 7.086, 5.518], [4.414, 2.258, 5.01], [2.811, 3.468, 10.165], [9.486, 1.472, 11.84], [1.221, 1.483, 8.631], [6.127, 2.892, 8.185], [3.434, 6.524, 5.796], [2.948, 3.836, 11.701], [3.928, 3.719, 7.132], [5.436, 10.142, 5.401], [4.317, 1.161, 7.35], [8.194, 6.815, 6.269], [3.628, 3.622, 5.544], [8.135, 2.38, 6.86], [5.157, 0.614, 18.653], [0.884, 2.815, 6.128], [3.536, 6.479, 7.406], [10.177, 1.394, 9.137], [1.424, 10.497, 6.207], [8.848, 4.271, 8.373], [2.868, 0.084, 5.47], [5.616, 8.594, 5.965], [5.776, 10.281, 14.563], [0.703, 9.109, 5.888], [5.974, 6.632, 11.949], [2.637, 4.881, 9.364], [2.324, 8.05, 12.656], [10.112, 3.799, 6.039], [4.143, 2.759, 9.608], [3.445, 6.261, 9.032], [1.507, 2.741, 7.644], [4.973, 6.271, 9.546], [0.89, 3.213, 13.236], [4.3, 10.318, 11.011], [2.684, 7.422, 9.951], [4.852, 0.947, 11.959], [8.658, 7.13, 14.788], [10.1, 0.694, 22.461], [8.352, 10.078, 22.174], [9.831, 5.767, 20.277], [6.6, 9.756, 23.986], [8.351, 7.354, 21.982], [8.348, 2.104, 21.974], [10.126, 3.254, 16.933], [3.441, 2.454, 13.889], [9.821, 8.593, 20.175], [4.849, 8.608, 23.563], [10.216, 3.386, 19.24], [8.586, 7.142, 17.707], [1.349, 8.61, 23.567], [1.348, 4.831, 22.176], [0.418, 1.588, 17.598], [4.849, 10.079, 22.171], [8.349, 3.355, 23.56], [3.215, 2.337, 18.189], [8.35, 4.829, 22.174], [0.126, 5.247, 17.436], [9.42, 2.872, 13.287], [3.101, 2.063, 23.93], [3.104, 7.314, 23.939], [2.212, 3.72, 19.942], [6.6, 5.943, 22.465], [2.839, 6.096, 20.417], [1.167, 5.293, 19.33], [9.776, 2.001, 15.236], [4.847, 4.831, 22.175], [6.596, 7.315, 23.934], [6.598, 2.063, 23.928], [7.504, 2.182, 13.773], [0.543, 9.203, 14.585], [4.846, 7.355, 21.979], [5.32, 4.025, 18.713], [4.847, 2.104, 21.974], [10.096, 2.062, 23.933], [1.349, 10.08, 22.174], [3.099, 0.694, 22.459], [1.346, 7.357, 21.984], [2.895, 5.475, 17.976], [5.581, 9.165, 18.376], [8.351, 8.607, 23.565], [4.611, 2.204, 19.72], [3.098, 9.756, 23.987], [1.346, 2.107, 21.977], [4.848, 3.355, 23.56], [10.101, 9.754, 23.99], [10.097, 7.312, 23.942], [2.561, 5.071, 16.006], [10.099, 5.945, 22.468], [1.463, 1.974, 19.474], [1.348, 3.358, 23.562], [6.601, 0.692, 22.459], [3.098, 5.946, 22.467], [0.424, 0.369, 15.856], [2.295, 10.342, 18.27], [6.723, 2.311, 20.067], [6.955, 8.735, 19.692], [6.044, 3.792, 16.819], [7.107, 7.07, 16.125], [3.65, 0.899, 16.908], [6.598, 4.504, 23.988], [10.437, 9.398, 17.222], [1.344, 3.585, 15.995], [2.261, 0.71, 15.568], [5.568, 7.343, 14.818], [10.099, 4.503, 23.99], [8.327, 7.353, 19.796], [3.097, 4.504, 23.99], [4.514, 6.182, 19.234], [4.57, 9.594, 16.509], [2.664, 10.036, 10.805], [5.739, 9.657, 15.736], [8.916, 4.864, 13.353], [9.248, 3.661, 10.777], [0.083, 0.631, 20.229], [5.618, 3.921, 12.982], [5.219, 5.689, 13.719], [9.606, 8.187, 11.298], [5.51, 1.832, 13.785], [1.855, 6.951, 15.851], [5.821, 6.916, 17.747], [1.054, 9.292, 19.492], [6.81, 9.15, 16.495], [4.513, 8.751, 11.503], [4.999, 0.009, 9.58], [1.09, 7.338, 18.576], [0.031, 7.342, 16.598], [8.143, 3.724, 19.876], [8.024, 3.524, 17.684], [3.071, 1.028, 20.424], [8.838, 7.251, 11.994], [5.313, 2.059, 16.169], [6.975, 5.121, 15.627], [0.017, 8.905, 12.008]]}, "structure_after_r2SCAN": {"cell_angstrom": [10.5, 10.5, 29.0], "elements": "O Si O O O O Si O O O Si O O Si O O Si Si Si O O Si O O O Si Si O Si O O O Si O O Si Si O O Si O Si O Si O O O O Si Si O O Si O O Si O O Si O O O O O O O Si O O O Si O O O Hf O O O O O Hf O O Hf O O Hf O O O Hf O O O Hf O O O Hf O Hf O O O O O O O O O O O Hf O O Hf Hf Hf O O Hf O O Hf Hf Hf Hf Hf Hf Hf O O O Hf Hf Hf O O O O O O Hf O Pa O O B O O O O Pa B Pa O O Pa O O O O Pa Pa O O O O O O", "tags": "01001000101100110111010010110011010010011000100000010010000101110110111111221222111211221221211221211122211212222211212222212122211111112111121211111111111111111111111111", "positions_angstrom": [[7.891, 5.193, 6.148], [9.276, 2.014, 10.331], [6.822, 0.282, 7.878], [1.609, 0.13, 7.829], [1.793, 2.217, 9.997], [0.536, 1.276, 5.707], [8.693, 3.921, 6.813], [8.406, 7.182, 7.85], [6.717, 6.518, 19.823], [0.491, 7.145, 7.742], [8.748, 4.968, 9.804], [7.824, 1.775, 9.679], [2.058, 3.404, 5.199], [9.74, 7.282, 8.788], [9.945, 6.046, 9.817], [6.652, 8.458, 9.743], [4.563, 2.6, 8.087], [2.734, 8.552, 11.05], [2.348, 3.838, 13.237], [7.355, 5.72, 10.036], [5.439, 8.671, 7.582], [0.593, 8.683, 13.144], [3.94, 5.146, 5.06], [1.858, 6.798, 5.469], [2.626, 5.4, 13.67], [4.308, 0.776, 5.758], [6.28, 6.944, 10.316], [0.086, 7.162, 13.496], [6.03, 9.64, 8.732], [7.02, 7.79, 5.676], [4.206, 5.45, 15.65], [3.736, 9.046, 18.773], [7.302, 1.797, 8.144], [9.592, 8.566, 9.754], [4.41, 7.724, 5.314], [0.564, 7.515, 6.146], [9.006, 6.822, 13.221], [9.622, 7.086, 5.518], [4.414, 2.258, 5.01], [2.845, 3.437, 10.219], [9.578, 1.564, 11.819], [1.221, 1.483, 8.631], [6.127, 2.892, 8.185], [3.434, 6.524, 5.796], [3.095, 3.67, 11.785], [3.928, 3.719, 7.132], [5.436, 10.142, 5.401], [4.317, 1.161, 7.35], [8.194, 6.815, 6.269], [3.628, 3.622, 5.544], [8.135, 2.38, 6.86], [5.058, 1.595, 18.428], [0.884, 2.815, 6.128], [3.536, 6.479, 7.406], [10.166, 1.424, 9.096], [1.424, 10.497, 6.207], [8.848, 4.271, 8.373], [2.868, 0.084, 5.47], [5.616, 8.594, 5.965], [5.947, 11.022, 14.262], [0.703, 9.109, 5.888], [6.055, 6.914, 11.922], [2.688, 4.879, 9.461], [2.063, 8.368, 12.519], [10.112, 3.799, 6.039], [4.162, 2.742, 9.616], [3.417, 6.28, 9.034], [1.507, 2.741, 7.644], [4.926, 6.388, 9.593], [0.81, 3.511, 13.015], [4.143, 10.39, 10.933], [2.564, 7.418, 9.907], [4.392, 1.073, 11.949], [8.408, 7.666, 14.505], [9.859, 1.365, 22.031], [8.112, 10.748, 21.744], [9.553, 6.326, 19.832], [6.36, 10.426, 23.556], [8.11, 8.025, 21.552], [8.107, 2.775, 21.545], [9.918, 3.877, 16.513], [3.28, 2.858, 14.226], [9.625, 9.238, 19.816], [4.609, 9.279, 23.133], [10.346, 4.143, 18.736], [8.336, 7.758, 17.352], [1.108, 9.281, 23.137], [1.108, 5.502, 21.747], [-0.047, 2.146, 17.23], [4.608, 10.749, 21.742], [8.108, 4.026, 23.131], [2.906, 2.992, 17.608], [8.109, 5.5, 21.745], [0.079, 5.869, 16.808], [9.339, 3.252, 12.973], [2.86, 2.734, 23.5], [2.863, 7.985, 23.509], [2.419, 4.224, 19.621], [6.359, 6.614, 22.036], [2.648, 6.792, 20.019], [1.129, 5.837, 18.99], [9.378, 2.581, 14.93], [4.606, 5.501, 21.746], [6.356, 7.986, 23.504], [6.358, 2.734, 23.499], [7.358, 2.696, 12.91], [0.17, 9.598, 14.415], [4.605, 8.026, 21.549], [4.946, 4.862, 18.234], [4.606, 2.775, 21.545], [9.855, 2.732, 23.504], [1.108, 10.75, 21.744], [2.858, 1.365, 22.03], [1.105, 8.028, 21.554], [2.663, 6.095, 17.679], [5.193, 10.199, 18.057], [8.11, 9.278, 23.135], [4.179, 3.168, 19.375], [2.857, 10.427, 23.557], [1.105, 2.777, 21.547], [4.607, 4.026, 23.131], [9.86, 10.425, 23.56], [9.856, 7.983, 23.513], [2.203, 5.664, 15.744], [9.858, 6.616, 22.039], [1.259, 2.536, 18.986], [1.107, 4.028, 23.133], [6.36, 1.363, 22.029], [2.857, 6.616, 22.038], [-0.062, 0.873, 15.626], [1.879, 11.118, 17.954], [6.432, 3.628, 19.77], [6.651, 9.524, 19.227], [5.849, 4.536, 16.476], [6.873, 7.856, 15.834], [3.286, 1.964, 15.993], [6.358, 5.174, 23.558], [10.185, 9.921, 17.027], [1.236, 3.934, 15.676], [1.724, 1.083, 15.171], [5.336, 8.116, 14.527], [9.858, 5.173, 23.561], [8.047, 8.175, 19.376], [2.857, 5.174, 23.56], [4.355, 6.982, 18.865], [4.4, 10.708, 16.092], [2.565, 10.088, 10.487], [5.643, 10.531, 15.454], [8.824, 5.237, 13.214], [9.198, 3.699, 10.742], [-0.087, 1.259, 19.816], [5.355, 4.511, 13.04], [4.902, 6.375, 13.618], [9.484, 8.464, 11.125], [5.46, 2.397, 13.303], [1.733, 7.588, 15.506], [5.533, 7.617, 17.369], [0.954, 9.881, 19.205], [6.557, 9.911, 16.307], [4.305, 8.826, 11.474], [5.073, 0.047, 9.635], [0.83, 7.88, 18.251], [-0.137, 7.951, 16.274], [8.075, 4.601, 19.525], [7.882, 4.34, 17.336], [2.853, 1.66, 20.006], [8.684, 7.543, 11.767], [5.343, 2.831, 15.641], [6.601, 5.911, 15.23], [-0.213, 9.268, 11.859]]}, "run_times": ["melt and quench of 2 cells with the learned potential PET-MAD, 64 runs (170 atoms): 2,174 to 5,826 s each on 4 vCPUs (AMD EPYC, Intel Xeon).", "r²SCAN relaxation, 128 runs (170 atoms): 224 to 2,794 s each on 16 vCPUs (AMD EPYC, Intel Xeon).", "HSE06 single point, 4 runs (170 atoms): 547 to 1,471 s each on 16 vCPUs (AMD EPYC, Intel Xeon)."]}